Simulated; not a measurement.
{"formula": "ZrRhAs", "space_group": "F-43m", "property": "band gap under pressure", "method": {"name": "r²SCAN, from cells of slightly less and more volume with the shape and atoms relaxed, at 0 K", "program": "dft", "known_error": "In our tests of r²SCAN on nine mostly stiff crystals without moments, the gap's dE/d ln V was on average 1.0 eV from the measured one and its dE/dP 7 meV per GPa, though a soft crystal's error per GPa can be many times that."}, "notes": ["The remaining notes are on the crystal's structure and ground state.", "The gap in r²SCAN is typically 20 to 30% too narrow, by our tests."], "caution": "The crystal's structure or ground state is in some doubt; see the notes after the results.", "values": {"gap_slope_with_pressure_meV_per_GPa": 13.3, "gap_slope_with_log_volume_eV": -2.12, "least_direct_gap_slope_with_log_volume_eV": -7.21, "hydrostatic_bulk_modulus_GPa": 160}, "structure": {"cell": {"a": 6.072}, "sites": [["Zr", "4a", 0, 0, 0], ["Rh", "4c", 0.25, 0.25, 0.25], ["As", "4b", 0.5, 0.5, 0.5]], "relaxed_in": "r²SCAN", "starting_structure": "a calculated one, made by putting other elements into a structure from the Materials Project or the Crystallography Open Database and relaxing it with the learned potential PET-OMat"}, "ground_state": {"method": "r²SCAN", "program": "dft", "energy_above_hull_meV_per_atom": 9, "band_gap_eV": 1.48, "magnetic_order": "none"}, "notes_on_the_results": {"notes": ["With 2% less and more volume (steps of 0.02 in ln V), and the shape and atoms relaxed, the pressure changes by +3.34 and −3.05 GPa, which is a bulk modulus of 160 GPa.", "The r²SCAN gap changes by +42 meV when squeezed and by −43 meV when stretched, so dE/d ln V is −2.12 eV and dE/dP is 13.3 meV per GPa.", "The least direct gap changes by +140 meV when squeezed and by −149 meV when stretched, so its dE/d ln V is −7.21 eV and its dE/dP is 45.1 meV per GPa.", "The remaining notes are on the crystal's structure and ground state.", "The crystal lies 9 meV per atom above another structure of this formula, one built by analogy with a form of ZrRhP, in space group Pnma."]}, "run_times": {"this_property": ["r²SCAN relaxation in a fixed cell, 3 runs (3 atoms, 9×9×9 k-mesh, 1 step): 5 to 7 s each on 4 vCPUs (AMD EPYC), summing to 17 s.", "r²SCAN single point with band energies, 3 runs (3 atoms, 6×6×6 k-mesh, bands at 35 k-points): 3 to 4 s each on 4 vCPUs (AMD EPYC), summing to 11 s.", "Together these used 1.9 vCPU-minutes."]}}